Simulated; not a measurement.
{"formula": "CuRh2Se4", "space_group": "C2/m", "property": "optical response and colour of a metal", "method": {"name": "r²SCAN", "program": "dft", "known_error": "In our tests on 21 metals, its reflectance near 633 nm missed the measured one by 4 percentage points in the median, but by 19 to 28 in copper, TiN and AuAl₂, and in an earlier test by 38 in VN."}, "notes": ["The spectrum is that of independent particles, without local fields or spin–orbit coupling. The free electrons' damping isn't calculated, but taken as 0.1 eV. The transitions between bands are smeared by 0.1 eV, and their lifetimes, which would smooth peaks and dips, are left out.", "A reflectance is a flat surface's at normal incidence, and the colour is that of its mirror reflection in daylight. They and ε are means over polarisations. The film is free-standing and has that mean ε, and the sunlight is AM1.5G. The sphere is far smaller than the wavelength, and a value for a range is a mean over photon energy. The dip is the lowest clear local minimum from 390 to 750 nm, and its place is only rough.", "The lowest plasmon is taken as the first energy at which ε₁ rises through zero with an ε₂ under 2, or under 5 if that zero is sharp. The strongest peak of energy loss can lie far higher. Over 8 eV ε₁ often grazes zero, so the plasmon can be many eV wide, and another zero could have counted. Its energy hasn't been tested against measurement."], "structure": {"cell": {"a": 12.616, "b": 3.766, "c": 6.447, "beta": 121.34}, "sites": [["Cu", "2a", 0, 0, 0], ["Rh", "4i", 0.2554, 0, 0.2643], ["Se", "4i", 0.1295, 0, 0.463], ["Se", "4i", 0.3667, 0, 0.0343]], "relaxed_in": "r²SCAN", "starting_structure": "a calculated one from the Alexandria database"}, "values": {"unscreened_plasma_energy_of_free_electrons_eV": 3.12, "least_unscreened_plasma_energy_over_polarisations_eV": 2.65, "polarisation_of_plasmon_and_onset": "in the direction in which the crystal conducts best", "lowest_plasmon_eV": 20.4, "interband_onset_eV": null, "reflectance_percent": {"450 nm": 52, "550 nm": 53, "633 nm": 49, "650 nm": 49}, "permittivity_at_633_nm": {"ε1": 6.6, "ε2": 21}, "dip_in_reflectance": {"wavelength_nm": 700, "reflectance_percent": 47}, "interband_ε2": {"0.5 eV": 17, "0.75 eV": 28, "1 eV": 25, "1.25 eV": 23, "1.5 eV": 20, "2 eV": 21, "3 eV": 11, "5 eV": 6.8}, "colour_CIELAB": {"L*": 78, "a*": -3, "b*": 0, "C*": 3}, "sunlight_absorbed_by_an_opaque_piece_percent": 48, "daylight_through_a_10_nm_film_percent": 22, "width_of_hyperbolic_range_eV": 0.0, "absorption_of_a_small_sphere_in_water_um2_per_um3": {"400 to 700 nm": 16, "700 to 1350 nm": 5.8}, "mean_interband_ε2_from_800_to_2500_nm": 23}, "ground_state": {"method": "r²SCAN", "program": "dft", "energy_above_hull_meV_per_atom": 83, "magnetic_order": "none"}, "notes_on_the_results": {"notes": ["The free electrons' plasma energy is 3.12 eV (3.5 along b, 3.2 at 17° from a and 2.6 at 48° from c). The plasmon is given for light polarised in the direction in which the crystal conducts best. That polarisation's ε₁ first rises through zero at 0.64 eV, but with an ε₂ of 20 that is too damped to count as a plasmon. The lowest zero that is sharp, or has little loss, is the plasmon at 20.40 eV.", "Up to 8 eV, the mean ε₂ of the transitions between bands has local peaks of 28 at 0.8 eV, 21 at 2.1 eV and 7.0 at 5.1 eV. For light polarised in the direction in which the crystal conducts best, the ε₂ of the transitions between bands is already over 1 at 0.3 eV, the lowest energy that is looked at, so no onset is given. A clear window, in which it stays under 1 just above the plasmon, is looked for only where the plasmon lies under 5 eV.", "At 633 nm, by axis, ε is 5.8 + 23i along b, 6.3 + 14i nearly perpendicular to the bc plane and 7.7 + 25i at 7° from c. Depending on the polarisation, the reflectance runs from 42 to 54%, a contrast of 12 points.", "The absorption of a small sphere of it in water has no strong, clear peak between 0.5 and 5 eV, but rises to 54 μm² per μm³ by 5 eV. The sphere's plasmon needs ε₁ near −3.5 and a small ε₂.", "From 3.15 eV to 4.55 eV, ε₁ is negative for one polarisation and positive for another, and that is the widest of several such stretches. But to count as hyperbolic it has to be larger in size than ε₂ in both, and no such range is 0.05 eV wide. Within that stretch it comes nearest at 3.83 eV, where ε is −2.5 + 6.8i along b and 1.7 + 4.5i nearly perpendicular to the bc plane.", "The remaining notes are on the crystal's structure and ground state.", "The crystal lies 83 meV per atom above another structure of this formula, one from the Materials Project in space group Fd-3m."]}, "run_times": {"this_property": ["r²SCAN single point with independent-particle optics (7 atoms, 480 k-points, 240-point k-mesh for the optics, 108 bands, k·p interpolation between the k-points): 3.0 min on 4 vCPUs (Intel Xeon)."]}}